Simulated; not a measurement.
{"formula": "MgSnO3", "space_group": "R3c", "property": "electric field gradients and quadrupole couplings", "method": {"name": "r²SCAN", "program": "dft", "known_error": "In our tests on 74 crystals, 83 quadrupole couplings of various elements lay typically 10% from the measured ones, and within 25% four times in five, though small ones can be far off."}, "notes": ["The gradients are for atoms at rest. Vzz is the tensor's principal value of largest size. A coupling is the size of eQVzz/h, for the isotope's tabulated quadrupole moment Q (Stone, IAEA, INDC(NDS)-0833, 2021).", "Spin–orbit coupling is left out, which can move the gradients at and beside Sn. In our tests it moved some heavy elements' by next to nothing, and Bi's in Bi₂Se₃ by over half.", "The remaining notes are on the crystal's structure and ground state.", "The gap in r²SCAN is typically 20 to 30% too narrow, by our tests."], "structure": {"cell": {"a": 5.239, "c": 14.04}, "sites": [["Mg", "6a", 0, 0, 0], ["Sn", "6a", 0, 0, 0.209], ["O", "18b", 0.0355, 0.3634, 0.2741]], "relaxed_in": "r²SCAN", "starting_structure": "a calculated one from the Alexandria database"}, "values": {"sites": {"Mg": {"Vzz_1e21_V_per_m2": 0.8, "asymmetry": 0.0, "Vzz_axis": "along c", "isotope": "25Mg", "quadrupole_coupling_size_MHz": 3.87, "highest_NQR_line_MHz": 1.16}, "Sn": {"Vzz_1e21_V_per_m2": 2.49, "asymmetry": 0.0}, "O": {"Vzz_1e21_V_per_m2": 7.82, "asymmetry": 0.36, "isotope": "17O", "quadrupole_coupling_size_MHz": 4.84, "highest_NQR_line_MHz": 1.42}}}, "ground_state": {"method": "r²SCAN", "program": "dft", "energy_above_hull_meV_per_atom": 6, "magnetic_order": "none"}, "run_times": {"this_property": ["r²SCAN single point with electric field gradients (10 atoms, 7×7×7 k-mesh): 10 s on 4 vCPUs (Intel Xeon)."]}}